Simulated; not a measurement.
{"formula": "Ta2PdS6", "space_group": "C2/m", "property": "point defect", "of": {"defect": "interstitial H"}, "method": {"name": "HSE06 supercell at one k-point, with the atoms held where r²SCAN+rVV10 left them after a search in PBEsol, and corrected for its size", "program": "VASP 6.6.1, with our DFT code for the band gap and the permittivities, and pydefect 0.10.1 for the correction", "known_error": "Hydrogen's levels were 0.09 eV from measured ones on average in eight semiconductors; those tests had no host whose gap r²SCAN closes."}, "notes": ["Charges from +1 to −1 were calculated, in a supercell of 54 atoms whose images lie 9.8 Å apart. There, at one mean-value k-point, away from Γ, VASP relaxed eleven defect structures with PBEsol, and then, with r²SCAN+rVV10, the best at each charge that the defect held. A relaxation stops, often at its first step in the second functional, once it is predicted to gain under 4 meV more in the first or 8 meV in the second, and that gain is counted. One that runs out of steps may have up to 50 meV left. The size correction (after Kumagai and Oba) uses a static permittivity of 6 to 62 by axis, from our DFT code's perturbation theory with r²SCAN. That functional gives this crystal next to no gap, so the permittivity is a rough one, from a coarse k-mesh that avoids the points of high symmetry, and with the response to a field in HSE06.", "This method can miss carriers that trap themselves on low-spin Co in its oxides, so it may miss one on Pd here, and a shallow level may in truth be deep.", "A shallow level's depth isn't the hybrid's own, since the model takes its mass and permittivity from the study in r²SCAN.", "The values leave out spin–orbit coupling."], "caution": "Some of these results are doubtful; see the notes after them.", "structure": {"cell": {"a": 11.893, "b": 3.278, "c": 9.992, "beta": 115.71}, "sites": [["Pd", "2a", 0, 0, 0], ["Ta", "4i", 0.3151, 0, 0.7059], ["S", "4i", 0.0128, 0, 0.241], ["S", "4i", 0.2172, 0, 0.1277], ["S", "4i", 0.3397, 0, 0.4592]], "relaxed_in": "r²SCAN+rVV10", "starting_structure": "a measured one from the Crystallography Open Database"}, "values": {"host_band_gap_eV": 0.3, "stable_charges": [1, 0], "transition_levels": [{"charges": "+1/0", "above_valence_band_eV": 0.29, "below_conduction_band_eV": 0.02, "kind": "shallow donor"}]}, "ground_state": {"method": "r²SCAN+rVV10", "program": "our DFT code", "energy_above_hull_meV_per_atom": 0, "magnetic_order": "none"}, "notes_on_the_results": {"notes": ["VASP then ran HSE06 on two of the defect's structures and on the perfect cell, with the atoms held. Those are the states that were stable in r²SCAN or might become so, and the hybrid hasn't tested any other charge. The valence-band top is the perfect cell's highest level, moved by r²SCAN's step from its k-point to the true top, and the gap of 0.3 eV is HSE06's by our DFT code.", "As the Fermi level rises through the gap, the defect's charge goes from +1 to 0. (+1/0) is shallow: no deeper state of its electron was found, and a hydrogen-like model with a calculated band mass of 0.39 free-electron masses binds it by roughly 0.017 eV. No negative state was found to be stable in the gap.", "Counting from the valence-band top, the study from r²SCAN+rVV10's energies, in the same gap, has (+1/0) shallow, about 0.017 eV from the conduction-band bottom by a hydrogen-like model.", "At a charge of +1, it has 1 S at 1.40 Å.", "In HSE06 some of the charge is in a band at a charge of 0, so that state is left out.", "These further numbers aren't settled. A state at a charge of 0 isn't counted, since some of the charge is in a band. If it is counted, then by HSE06's own states, at +1 and 0, (+1/0) lies 0.31 eV inside the conduction band. The energy of so spread an electron depends on the cell. At its one k-point, the perfect crystal's lowest empty level lies 0.53 eV above the conduction-band bottom, and the electron gains up to 0.12 eV by exchange with itself.", "Only its likeliest places were calculated, so a lower one may have been missed. With so narrow a gap in r²SCAN the bands are far from parabolic, so the band mass is rough, and so is a shallow level's depth. Only the nearest neighbours are listed, so longer bonds may be left out.", "In r²SCAN+rVV10 the crystal's bands meet or nearly do, so its step to the valence-band top is rough.", "The remaining notes are on the crystal's structure and ground state.", "The ground state's bands, in r²SCAN+rVV10, touch or overlap only slightly, and that functional can close a real gap."]}, "run_times": {"this_property": ["Our DFT code, r²SCAN single point (9 atoms, 54 k-points): 6 s on 4 vCPUs (AMD EPYC).", "Our DFT code, r²SCAN single point (9 atoms, 525 k-points): 9 s on 16 vCPUs (AMD EPYC).", "Our DFT code, r²SCAN single point with band energies, 3 runs (9 atoms, 288 k-points): from 7 s (bands at 63 k-points) to 29 s (bands at 1,215 k-points) on 16 vCPUs, summing to 50 s.", "Our DFT code, r²SCAN single point with band energies (9 atoms, 288 k-points, bands at 25 k-points): 15 s on 4 vCPUs (AMD EPYC).", "Our DFT code, HSE06 single point with band energies, 3 runs (9 atoms, 108 k-points): from 2.1 min (bands at 6 k-points) to 2.4 min (bands at 11 k-points) on 16 vCPUs (AMD EPYC), summing to 6.8 min.", "Our DFT code, HSE06 single point (9 atoms, 108 k-points): 93 s on 16 vCPUs (AMD EPYC).", "Our DFT code, r²SCAN single point with band energies (9 atoms, 108 k-points, bands at 4 k-points): 9 s on 4 vCPUs (AMD EPYC).", "Our DFT code, r²SCAN DFPT permittivity and Born charges with their ground state, stopped by an error (9 atoms, 54 k-points): 70 s on 16 vCPUs (AMD EPYC).", "Our DFT code, HSE06 DFPT permittivity and Born charges with their ground state (9 atoms, 54 k-points): 29 min on 16 vCPUs (AMD EPYC).", "Our DFT code, r²SCAN DFPT Γ-point phonons with their ground state (9 atoms, 54 k-points): 3.5 min on 16 vCPUs (AMD EPYC).", "pydefect, finite-size charge corrections, 12 runs: 2 to 3 s each on 4 vCPUs, summing to 29 s.", "Its runs, timed or not, include those on the perfect crystal, and the semilocal search for the defect's structures."]}}